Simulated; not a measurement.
{"formula": "Y3IrO", "space_group": "Cmcm", "property": "electric field gradients and quadrupole couplings", "method": {"name": "r²SCAN", "program": "dft", "known_error": "These runs use's own PAW data, which differ from the ground state's."}, "notes": ["The gradients are for atoms at rest. Vzz is the tensor's principal value of largest size. A coupling is the size of eQVzz/h, for the isotope's tabulated quadrupole moment Q (Stone, IAEA, INDC(NDS)-0833, 2021). A site's number counts its element's sites in the structure's order.", "Spin–orbit coupling is left out, which can move the gradients at and beside Ir. In our tests it moved some heavy elements' by next to nothing, and Bi's in Bi₂Se₃ by over half."], "caution": "Some of these results are doubtful; see the notes after them.", "structure": {"cell": {"a": 3.721, "b": 12.141, "c": 8.998}, "sites": [["Y", "4c", 0, 0.0631, 0.25], ["Y", "8f", 0, 0.3634, 0.0646], ["Ir", "4c", 0, 0.7417, 0.25], ["O", "4a", 0, 0, 0]], "relaxed_in": "r²SCAN", "starting_structure": "a calculated one from the Alexandria database"}, "values": {"sites": {"Y1": {"Vzz_1e21_V_per_m2": 4.32, "asymmetry": 0.04}, "Y2": {"Vzz_1e21_V_per_m2": 2.58, "asymmetry": 0.28}, "Ir": {"Vzz_1e21_V_per_m2": 18.6, "asymmetry": 0.24, "Vzz_axis": "along a", "isotope": "191Ir", "quadrupole_coupling_size_MHz": 368, "highest_NQR_line_MHz": 186}, "O": {"Vzz_1e21_V_per_m2": 2.26, "asymmetry": 0.36, "isotope": "17O", "quadrupole_coupling_size_MHz": 1.4, "highest_NQR_line_MHz": 0.409}}}, "ground_state": {"method": "r²SCAN", "program": "dft", "energy_above_hull_meV_per_atom": 82, "magnetic_order": "none"}, "notes_on_the_results": {"notes": ["By Löwdin's projections in the DFT code, Ir's d orbitals hold 8.11 electrons, and dxy + dx²−y² − (dxz + dyz)/2 − dz² is −0.06, with z along the axis of Vzz. These counts move charge from anions to cations, so they compare only between sites with like neighbours, and to about 0.03 electron. A positive imbalance makes Vzz more positive, but uneven p orbitals, which aren't counted, often outweigh it.", "The gradient at Ir is less sure than the known error says.", "At Y1, Y2 and O, a coarser mesh of k-points may change the gradient by up to a quarter, or by 0.04 × 10²¹ V/m² where it is small."]}, "run_times": {"this_property": ["r²SCAN single point with electric field gradients (10 atoms, 2,100 k-points): 3.2 min on 4 vCPUs (Intel Xeon).", "r²SCAN single point with electric field gradients on a coarser k-mesh as a check (10 atoms, 960 k-points): 44 s on 4 vCPUs (Intel Xeon).", "r²SCAN single point (10 atoms, 432 k-points): 30 s on 4 vCPUs (AMD EPYC).", "Together these used 18 vCPU-minutes."]}}